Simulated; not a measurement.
{"formula": "LiVO3", "space_group": "C2/c", "property": "Seebeck coefficient against doping and temperature", "of": {"carriers": "holes"}, "method": {"name": "Boltzmann equation at a constant relaxation time, on r²SCAN's bands with spin–orbit coupling", "program": "The DFT code and BoltzTraP2 26.3.1", "known_error": "In our only tests with gaps over 1 eV in r²SCAN, on three oxides and TiCoSb, whose gaps reach 2.2 eV, it fell short of all 14 measured coefficients, typically by a third."}, "notes": ["BoltzTraP2 interpolated the bands from 139 k-points that symmetry leaves distinct, and misses further points near the edges by about 3 meV.", "Each mass is that of one parabolic band with as many holes and the same conductivity or Seebeck coefficient.", "The values without an axis are for grains of all orientations side by side. In so low a symmetry the axes are the conductivity's principal ones, which are found anew at each doping and temperature.", "While one sign of carrier conducts, the coefficient depends on how the relaxation time changes with energy, and not on its length. The second set of values has scattering in proportion to the density of states, which in doped crystals missed measurements by more, nearly always falling short, and sometimes had the wrong sign.", "Doping only moves the Fermi level in the static crystal's bands, which is crude at 10²¹ per cm³. Phonon drag and polarons are left out, and whether the crystal can be so doped or so heated isn't calculated.", "The remaining notes are on the crystal's structure and ground state.", "In a chromate or an alkali metal's vanadate, the gap in r²SCAN can be too wide, as four were by 15 to 23% in our tests."], "caution": "Some of these results are doubtful; see the notes after them.", "structure": {"cell": {"a": 10.228, "b": 8.348, "c": 5.838, "beta": 111.24}, "sites": [["Li", "4e", 0, 0.0794, 0.25], ["Li", "4e", 0, 0.7214, 0.25], ["V", "8f", 0.2149, 0.4047, 0.2357], ["O", "8f", 0.1119, 0.1116, 0.6635], ["O", "8f", 0.1475, 0.4707, 0.9224], ["O", "8f", 0.1478, 0.2266, 0.221]], "relaxed_in": "r²SCAN", "starting_structure": "a calculated one from the Materials Project"}, "values": {"net_doping_per_cm3": [1e+18, 1e+19, 1e+20, 1e+21], "seebeck_coefficient_microvolt_per_K": {"300 K": [767, 569, 371, 177], "600 K": [826, 628, 430, 231], "900 K": [858, 660, 461, 263]}, "seebeck_coefficient_with_scattering_by_density_of_states_microvolt_per_K": {"300 K": [726, 528, 330, 135], "600 K": [792, 594, 396, 199], "900 K": [833, 635, 437, 240]}, "seebeck_coefficient_by_axis_microvolt_per_K": {"best conducting": {"300 K": [751, 553, 355, 160], "600 K": [810, 612, 414, 216], "900 K": [845, 647, 449, 251]}, "second": {"300 K": [798, 600, 402, 206], "600 K": [843, 645, 446, 246], "900 K": [860, 662, 463, 262]}, "third": {"300 K": [755, 557, 359, 170], "600 K": [840, 642, 444, 250], "900 K": [908, 711, 513, 319]}}, "conductivity_over_relaxation_time_1e18_per_ohm_m_s": {"300 K": [0.0047, 0.047, 0.47, 4.6], "600 K": [0.0037, 0.037, 0.37, 3.5], "900 K": [0.0029, 0.029, 0.29, 2.8]}, "conductivity_over_relaxation_time_by_axis_1e18_per_ohm_m_s": {"best conducting": {"300 K": [0.0082, 0.082, 0.81, 7.6], "600 K": [0.0057, 0.057, 0.56, 5.3], "900 K": [0.0041, 0.041, 0.41, 3.9]}, "second": {"300 K": [0.0046, 0.046, 0.46, 5.0], "600 K": [0.0045, 0.045, 0.45, 4.4], "900 K": [0.0036, 0.036, 0.36, 3.5]}, "third": {"300 K": [0.0013, 0.013, 0.13, 1.2], "600 K": [0.001, 0.01, 0.099, 0.95], "900 K": [0.0009, 0.009, 0.09, 0.88]}}, "fermi_level_below_the_valence_band_top_eV": {"300 K": [-0.17, -0.11, -0.05, 0.02], "600 K": [-0.4, -0.28, -0.16, -0.03], "900 K": [-0.64, -0.46, -0.28, -0.1]}, "conductivity_mass_in_electron_masses": {"300 K": [6.0, 6.0, 6.0, 6.1], "600 K": [7.6, 7.6, 7.6, 8.0], "900 K": [9.7, 9.7, 9.8, 10]}, "seebeck_mass_in_electron_masses": {"300 K": [8.3, 8.3, 8.3, 7.9], "600 K": [6.6, 6.6, 6.5, 6.3], "900 K": [5.6, 5.6, 5.6, 5.4]}, "highest_power_factor_over_relaxation_time_1e10_W_per_m_K2_s": {"300 K": 14, "600 K": 19, "900 K": 19}, "doping_at_that_power_factor_per_cm3": {"300 K": 1e+21, "600 K": 1e+21, "900 K": 1e+21}, "seebeck_coefficient_at_that_power_factor_microvolt_per_K": {"300 K": 177, "600 K": 231, "900 K": 263}, "gap_of_these_bands_eV": 3.42}, "ground_state": {"method": "r²SCAN", "program": "dft", "energy_above_hull_meV_per_atom": 0, "magnetic_order": "none"}, "notes_on_the_results": {"notes": ["The holes are so heavy that they may hop rather than move in bands, which the calculation assumes.", "The bands have a gap of 3.42 eV, against a gap of 3.42 eV without spin–orbit coupling.", "Within 0.3 eV of their top, the valence bands have maxima at Γ (one valley), at the zone-boundary point k = (0, 0, 0.5) (one valley, 0.07 eV lower) and at a point near k = (0.62, 0.12, −0.58) (2 valleys, 0.23 eV lower). Here k is in the reciprocal axes of the conventional cell. Valleys with a barrier of under 15 meV between them count as one.", "The highest power factor is sought among the dopings of 10¹⁷ to 10²¹ per cm³ that give the coefficient the carriers' own sign, and leave the Fermi level within 0.5 eV of the gap. At 300, 600 and 900 K it is still rising at one of those limits."]}, "run_times": {"this_property": ["r²SCAN+SOC single point with band energies, 2 runs (20 atoms, 36 k-points): 21 s (bands at 54 k-points) and 33 s (bands at 125 k-points) on 16 vCPUs (AMD EPYC).", "BoltzTraP2, band interpolation and Boltzmann transport (20 atoms, 20 bands, 139 irreducible k-points): 6 s on 4 vCPUs (Intel Xeon).", "BoltzTraP2, band interpolation and search for valleys (20 atoms, 20 bands, 139 irreducible k-points): 2 s on 4 vCPUs (Intel Xeon).", "Together these used 15 vCPU-minutes."]}}